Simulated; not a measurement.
{"formula": "Sr2(CN2)F2", "space_group": "P-3m1", "property": "Seebeck coefficient against doping and temperature", "of": {"carriers": "holes"}, "method": {"name": "Boltzmann equation at a constant relaxation time, on r²SCAN's bands with spin–orbit coupling", "program": "The DFT code and BoltzTraP2 26.3.1", "known_error": "In our only tests with gaps over 1 eV in r²SCAN, on three oxides and TiCoSb, whose gaps reach 2.2 eV, it fell short of all 14 measured coefficients, typically by a third. Our checks add no k-points between the lines that a note describes, so a value can occasionally be off by several times what they show, above all where many bands cross near an edge, as in a supercell."}, "notes": ["Each mass is that of one parabolic band with as many holes and the same conductivity or Seebeck coefficient.", "The values without an axis are for grains of all orientations side by side.", "While one sign of carrier conducts, the coefficient depends on how the relaxation time changes with energy, and not on its length. The second set of values has scattering in proportion to the density of states, which in doped crystals missed measurements by more, nearly always falling short, and sometimes had the wrong sign.", "Doping only moves the Fermi level in the static crystal's bands, which is crude at 10²¹ per cm³. Phonon drag and polarons are left out, and whether the crystal can be so doped or so heated isn't calculated.", "The remaining notes are on the crystal's structure and ground state.", "The gap in r²SCAN is typically 20 to 30% too narrow, by our tests."], "caution": "Some of these results are doubtful; see the notes after them.", "structure": {"cell": {"a": 4.032, "c": 8.355}, "sites": [["Sr", "2d", "1/3", "2/3", 0.2963], ["C", "1a", 0, 0, 0], ["N", "2c", 0, 0, 0.1472], ["F", "2d", "1/3", "2/3", 0.5962]], "relaxed_in": "r²SCAN", "starting_structure": "a calculated one, made by putting other elements into a structure from the Materials Project or the Crystallography Open Database and relaxing it with the learned potential PET-OMat"}, "values": {"net_doping_per_cm3": [1e+18, 1e+19, 1e+20, 1e+21], "seebeck_coefficient_microvolt_per_K": {"300 K": [860, 662, 464, 267], "600 K": [896, 697, 499, 299], "900 K": [905, 707, 508, 308]}, "seebeck_coefficient_with_scattering_by_density_of_states_microvolt_per_K": {"300 K": [846, 648, 451, 267], "600 K": [922, 724, 526, 328], "900 K": [927, 728, 530, 330]}, "seebeck_coefficient_by_axis_microvolt_per_K": {"a": {"300 K": [865, 666, 468, 271], "600 K": [894, 696, 497, 297], "900 K": [900, 702, 503, 303]}, "c": {"300 K": [816, 617, 419, 223], "600 K": [916, 717, 519, 324], "900 K": [954, 756, 557, 360]}}, "conductivity_over_relaxation_time_1e18_per_ohm_m_s": {"300 K": [0.0016, 0.016, 0.16, 1.6], "600 K": [0.0013, 0.013, 0.13, 1.3], "900 K": [0.0012, 0.012, 0.12, 1.1]}, "conductivity_over_relaxation_time_by_axis_1e18_per_ohm_m_s": {"a": {"300 K": [0.0022, 0.022, 0.22, 2.2], "600 K": [0.0019, 0.019, 0.19, 1.8], "900 K": [0.0016, 0.016, 0.16, 1.6]}, "c": {"300 K": [0.00042, 0.0042, 0.042, 0.38], "600 K": [0.0003, 0.003, 0.03, 0.29], "900 K": [0.00031, 0.0031, 0.031, 0.31]}}, "fermi_level_below_the_valence_band_top_eV": {"300 K": [-0.2, -0.14, -0.08, -0.01], "600 K": [-0.44, -0.32, -0.2, -0.08], "900 K": [-0.7, -0.52, -0.34, -0.16]}, "conductivity_mass_in_electron_masses": {"300 K": [17, 17, 17, 18], "600 K": [21, 21, 21, 21], "900 K": [24, 24, 24, 25]}, "seebeck_mass_in_electron_masses": {"300 K": [17, 17, 17, 17], "600 K": [11, 11, 11, 11], "900 K": [8.1, 8.1, 8.1, 7.8]}, "highest_power_factor_over_relaxation_time_1e10_W_per_m_K2_s": {"300 K": 11, "600 K": 12, "900 K": 11}, "doping_at_that_power_factor_per_cm3": {"300 K": 1e+21, "600 K": 1e+21, "900 K": 1e+21}, "seebeck_coefficient_at_that_power_factor_microvolt_per_K": {"300 K": 267, "600 K": 299, "900 K": 308}, "gap_of_these_bands_eV": 4.11}, "ground_state": {"method": "r²SCAN", "program": "dft", "energy_above_hull_meV_per_atom": 7, "magnetic_order": "none"}, "notes_on_the_results": {"notes": ["The holes are so heavy that they may hop rather than move in bands, which the calculation assumes.", "The bands have a gap of 4.11 eV, against a gap of 4.12 eV without spin–orbit coupling.", "Within 0.3 eV of their top, the valence bands have maxima at Γ (one valley) and at Γ (one valley, 0.02 eV lower).", "The sums count the calculated bands' states within 1.2 eV of the band edges, with BoltzTraP2's limit on the Fermi function's argument (fd._FD_XMAX) set to 60. For the second set, our script finds the mean squared velocity at each energy in bins of 0.005 meV, on up to eight randomly shifted k-meshes.", "BoltzTraP2 interpolated the bands from 215 k-points that symmetry leaves distinct, and misses further points near the edges by about 1 meV. The crystal's lattice planes lie up to 8.4 Å apart, so each k-point near a band edge was put on a line of 20 across the zone, at right angles to those planes. As a check, the sums were repeated with lines of half as many, and with a Fourier series that is smoother from one line to the next, each time with other random shifts. That changes the given tables of Seebeck coefficients and conductivities by 1% or less, with a coefficient's size taken as at least 86 μV/K and at most 500.", "The highest power factor is sought among the dopings of 10¹⁷ to 10²¹ per cm³ that give the coefficient the carriers' own sign, and leave the Fermi level within 0.5 eV of the gap. At 300, 600 and 900 K it is still rising at one of those limits."]}, "run_times": {"this_property": ["r²SCAN+SOC single point with band energies, 2 runs (7 atoms, 108 k-points): 6 s (bands at 29 k-points) and 7 s (bands at 50 k-points) on 16 vCPUs (AMD EPYC).", "r²SCAN+SOC single point with band energies (7 atoms, 108 k-points, bands at 162 k-points): 60 s on 4 vCPUs (Intel Xeon).", "BoltzTraP2, band interpolation and Boltzmann transport, 3 runs (7 atoms, 3 bands): from 8 s (110 irreducible k-points) to 12 s (215 irreducible k-points) on 4 vCPUs (AMD EPYC), summing to 30 s.", "BoltzTraP2, band interpolation and search for valleys (7 atoms, 3 bands, 59 irreducible k-points): 2 s on 4 vCPUs (Intel Xeon).", "Together these used 9.6 vCPU-minutes."]}}